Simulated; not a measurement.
{"formula": "La4N2BrCl", "space_group": "P-6m2", "property": "plasma frequency and Fermi velocity", "method": {"name": "r²SCAN", "program": "The DFT code and BoltzTraP2 26.3.1", "known_error": "In our tests on 28 metals, its plasma frequencies missed the measured ones by 13% in the median and were mostly too high, most of all in the magnets Fe and FeSn, at 1.7 and 2.6 times the measured."}, "notes": ["BoltzTraP2 interpolated the bands from 1519 irreducible k-points. The sums over the Fermi surface are at 300 K, without spin–orbit coupling. The plasma frequency is Drude's, unscreened. All electrons are taken to have one mean free path λ, which isn't calculated. Correlations that make electrons heavier are left out."], "values": {"plasma_frequency_eV": 2.07, "rms_fermi_velocity_1e5_m_per_s": 4.28, "resistivity_times_mean_free_path_1e-16_ohm_m2": 54.8, "lowest_plasma_frequency_eV": 0.71, "highest_plasma_frequency_eV": 2.48, "resistivity_times_mean_free_path_along_best_axis_1e-16_ohm_m2": 39.1, "resistivity_times_mean_free_path_along_worst_axis_1e-16_ohm_m2": 273}, "structure": {"cell": {"a": 3.775, "c": 14.726}, "sites": [["La", "2g", 0, 0, 0.3481], ["La", "2h", "1/3", "2/3", 0.1632], ["N", "2i", "2/3", "1/3", 0.2571], ["Br", "1a", 0, 0, 0], ["Cl", "1d", "1/3", "2/3", 0.5]], "relaxed_in": "r²SCAN", "starting_structure": "a calculated one from the Open Quantum Materials Database"}, "ground_state": {"method": "r²SCAN", "program": "dft", "energy_above_hull_meV_per_atom": 0, "magnetic_order": "none"}, "notes_on_the_results": {"notes": ["The plasma frequency is 2.48 eV in the ab plane and 0.71 along c, with a root mean square of 2.07. On their own k-mesh, these sums have 0.20 states per eV and atom at the Fermi level.", "The resistivity times λ is 39.1 × 10⁻¹⁶ Ω m² in the ab plane and 273 along c, with a harmonic mean of 54.8."]}, "run_times": {"this_property": ["r²SCAN single point with band energies, 2 runs (8 atoms, 363 k-points): 13 s (bands at 57 k-points) and 15 s (bands at 99 k-points) on 4 vCPUs (AMD EPYC).", "r²SCAN single point with band energies, 7 runs (8 atoms, 363 k-points): from 9 s (bands at 244 k-points) to 68 s (bands at 1,519 k-points) on 16 vCPUs, summing to 2.5 min.", "BoltzTraP2, band interpolation and Boltzmann transport, 5 runs (8 atoms, 4 bands): from 3 s (57 irreducible k-points) to 17 s (1,519 irreducible k-points) on 4 vCPUs (AMD EPYC), summing to 33 s.", "Together these used 45 vCPU-minutes."]}}